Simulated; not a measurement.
{"formula": "Ho(CH3ON)2(HCO2)3", "space_group": "C2", "property": "Bader charges", "method": {"name": "r²SCAN, with Bader's analysis of the density", "program": "our DFT code", "known_error": "In our tests on ten compounds of lanthanides with 4f in the core, our DFT code's charge on the lanthanide was 0.03 to 0.08 e higher than VASP's, and no other element's differed by more."}, "notes": ["Sites are numbered by element in the order of the structure's list, and are given only where an element's atoms differ by 0.05 e or more.", "A Bader charge is not an oxidation state: in a salt it's usually smaller, and in an alloy it also counts how the atoms share the space.", "Our own script averages the atoms' charges, and gives any maximum of the density on a bond between two like atoms of a non-metal or metalloid to those atoms.", "The remaining notes are on the crystal's structure and ground state.", "Another structure of this formula may hold other molecules, as an isomer does, and then isn't a form of the same compound.", "Ho is calculated as trivalent, with its 4f electrons held in the core, so their moment and levels are left out. Its PAW file is pslibrary's, regenerated with an added f projector that was set by agreement with VASP.", "The gap in r²SCAN is usually too narrow, but the 4f levels that are left out, above all Pr's and Tb's, can really lie inside a wide gap, and make the real one narrower still."], "caution": "The crystal's structure or ground state is in some doubt; see the notes after the results.", "structure": {"cell": {"a": 11.24, "b": 7.048, "c": 6.506, "beta": 108.93}, "sites": [["N", "4c", 0.151, 0, 0.9692], ["H", "2a", 0, 0.6039, 0], ["H", "4c", 0.0113, 0.978, 0.681], ["H", "4c", 0.1249, 0.1371, 0.9736], ["H", "4c", 0.1872, 0.148, 0.3881], ["H", "4c", 0.2197, 0.941, 0.0965], ["Ho", "2b", 0, 0.5179, 0.5], ["C", "2a", 0, 0.449, 0], ["C", "4c", 0.0884, 0.9002, 0.7979], ["C", "4c", 0.2386, 0.2195, 0.5421], ["O", "4c", 0.004, 0.3652, 0.831], ["O", "4c", 0.1116, 0.7322, 0.7652], ["O", "4c", 0.1473, 0.6857, 0.3713], ["O", "4c", 0.1755, 0.3309, 0.619]], "relaxed_in": "r²SCAN", "starting_structure": "a measured one from the Crystallography Open Database"}, "values": {"mean_charges_e": {"N": -1.33, "H": 0.26, "Ho": 2.34, "C": 1.66, "O": -1.29}, "charges_of_unlike_sites_e": {"H1": 0.1, "H2": 0.07, "H3": 0.49, "H4": 0.06, "H5": 0.5, "C1": 1.7, "C2": 1.57, "C3": 1.73}, "mean_basin_volumes_Å3": {"N": 16.8, "H": 4.6, "Ho": 12.7, "C": 6.3, "O": 15.5}}, "ground_state": {"method": "r²SCAN", "program": "our DFT code", "energy_above_hull_meV_per_atom": 121, "magnetic_order_without_4f_moments": "none"}, "notes_on_the_results": {"notes": ["The remaining notes are on the crystal's structure and ground state.", "Another structure of this formula, one from the Materials Project in space group C222_1, lies 7 meV per atom below the crystal."]}, "run_times": {"this_property": ["Our DFT code, r²SCAN single point with Bader charges (25 atoms, 180 k-points): 19 s on 16 vCPUs (AMD EPYC)."]}}